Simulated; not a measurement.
{"material": "amorphous In₀.₆Sr₀.₄O₁.₃ on 4H-SiC", "family": "amorphous insulators on GaN and silicon carbide", "design": {"channel": "4H-SiC", "host": "In", "guest": "Sr", "share": 0.4, "nitrogen": 0}, "what": "one periodic stack of amorphous In₀.₆Sr₀.₄O₁.₃ and 4H-SiC(0001), with two interfaces", "formula": "In26Sr17C120H24O68Si120", "method": "Quenched from the melt with the learned potential PET-MAD, and partly relaxed in r²SCAN with the channel's inner planes held. The barriers use this stack's line-up, HSE06 edges for the channel, and dielectric-dependent PBE0 edges for the vibrating glass. The channel is two mirrored halves, whose backs are capped with hydrogen and face each other across a gap.", "check_against_measurements": {"summary": "Barriers for holes were compared with 18 photoemission values from three groups, mostly of simple oxides on GaN. A change of insulator within one group's values was 0.63 eV off, against 1.03 eV for predicting no change, but among the metal oxides alone it was hardly better than predicting no change. Barriers for electrons failed the same check (1.6 eV off, no better than no change), and oxynitrides, the interface's own dipole and the other properties are unchecked.", "properties": {"barrier for holes": {"bar": "missed, with an error in a change of 0.63 eV, where 0.5 was allowed and predicting no change gives 1.03", "least_change_taken_as_resolved": "0.65 eV"}}, "failed": {"barrier for electrons": "an error in a change of 1.63 eV, against a bar of 0.50 and 1.60 for predicting no change"}}, "known_limit": "Against 12 measured cases on GaN and SiC, ten of this method's conduction edges were within about 0.8 eV, as often high as low. MgO's was about 3 eV too low, and that of an oxide of Al and Ti 1.5 eV too high. So a change in the barrier for electrons between insulators was no better than predicting none.", "caveats": ["By our own rule, a cell is partly crystallised if its cations' strongest Bragg peak is over half a perfect crystal's. Glassy ones have 0.15 to 0.4 of it, and some lie between.", "The hybrid's gaps of these glasses can miss those of real films by about 2 eV either way. Silica's is 9.9 eV against a measured 8.9 (Afanas'ev and Stesmans, 2000), and MgO's barriers on GaN are 2.3 eV for holes and 0.1 for electrons, against a measured 1.2 and 2.8 (Supardan and colleagues, 2019)."], "quench_ps": 13.8, "partly_crystallised": false, "strongest_bragg_peak_of_the_cations": 0.255, "barriers_ev": {"electrons": null, "holes": null}, "r2scan_gap_at_one_k_point_ev": 0.058, "largest_force_left_ev_angstrom": 0.414, "structure_from_learned_potential": {"lattice_angstrom": [[9.228, 5.328, 0.0], [-9.228, 5.328, 0.0], [0.0, 0.0, 47.337]], "sites_fractional": [["Si", 0.9945, 0.4968, 0.5807], ["Si", 0.1677, 0.8378, 0.5813], ["Si", 0.001, 0.0039, 0.5807], ["Si", 0.1638, 0.3344, 0.5795], ["Si", 0.3322, 0.6687, 0.5804], ["Si", 0.3347, 0.1757, 0.5795], ["Si", 0.5006, 0.5019, 0.5778], ["Si", 0.6652, 0.8339, 0.5803], ["Si", 0.5003, 0.0035, 0.5806], ["Si", 0.6639, 0.336, 0.5782], ["Si", 0.8341, 0.6687, 0.58], ["Si", 0.8358, 0.1677, 0.5787], ["C", 0.1644, 0.668, 0.5667], ["C", 0.3341, 0.0041, 0.5665], ["C", 0.1649, 0.1687, 0.5655], ["C", 0.3322, 0.5016, 0.5658], ["C", 0.4994, 0.8358, 0.5663], ["C", 0.5001, 0.3367, 0.564], ["C", 0.6682, 0.6696, 0.5655], ["C", 0.833, 0.9991, 0.5657], ["C", 0.6669, 0.1684, 0.5659], ["C", 0.8321, 0.5022, 0.5654], ["C", 0.0006, 0.8362, 0.5668], ["C", 0.9996, 0.335, 0.565], ["Si", 0.1661, 0.667, 0.5269], ["Si", 0.3334, 0.0004, 0.5268], ["Si", 0.1659, 0.1667, 0.5263], ["Si", 0.3327, 0.5002, 0.5263], ["Si", 0.4998, 0.8339, 0.5266], ["Si", 0.4999, 0.3337, 0.5255], ["Si", 0.6673, 0.6674, 0.5261], ["Si", 0.8334, 0.9995, 0.5264], ["Si", 0.6664, 0.1666, 0.5263], ["Si", 0.8334, 0.5006, 0.5262], ["Si", 0.0002, 0.8339, 0.5268], ["Si", 0.0001, 0.3338, 0.526], ["C", 0.1667, 0.5, 0.5125], ["C", 0.3333, 0.8333, 0.5125], ["C", 0.1667, 1.0, 0.5125], ["C", 0.3333, 0.3333, 0.5125], ["C", 0.5, 0.6667, 0.5125], ["C", 0.5, 0.1667, 0.5125], ["C", 0.6667, 0.5, 0.5125], ["C", 0.8333, 0.8333, 0.5125], ["C", 0.6667, 1.0, 0.5125], ["C", 0.8333, 0.3333, 0.5125], ["C", 0.0, 0.6667, 0.5125], ["C", 0.0, 0.1667, 0.5125], ["Si", 0.1667, 0.5, 0.4725], ["Si", 0.3333, 0.8333, 0.4725], ["Si", 0.1667, 1.0, 0.4725], ["Si", 0.3333, 0.3333, 0.4725], ["Si", 0.5, 0.6667, 0.4725], ["Si", 0.5, 0.1667, 0.4725], ["Si", 0.6667, 0.5, 0.4725], ["Si", 0.8333, 0.8333, 0.4725], ["Si", 0.6667, 1.0, 0.4725], ["Si", 0.8333, 0.3333, 0.4725], ["Si", 0.0, 0.6667, 0.4725], ["Si", 0.0, 0.1667, 0.4725], ["C", 0.1667, 0.6667, 0.4592], ["C", 0.3333, 0.0, 0.4592], ["C", 0.1667, 0.1667, 0.4592], ["C", 0.3333, 0.5, 0.4592], ["C", 0.5, 0.8333, 0.4592], ["C", 0.5, 0.3333, 0.4592], ["C", 0.6667, 0.6667, 0.4592], ["C", 0.8333, 0.0, 0.4592], ["C", 0.6667, 0.1667, 0.4592], ["C", 0.8333, 0.5, 0.4592], ["C", 0.0, 0.8333, 0.4592], ["C", 0.0, 0.3333, 0.4592], ["Si", 0.1667, 0.6667, 0.4193], ["Si", 0.3333, 0.0, 0.4193], ["Si", 0.1667, 0.1667, 0.4193], ["Si", 0.3333, 0.5, 0.4193], ["Si", 0.5, 0.8333, 0.4193], ["Si", 0.5, 0.3333, 0.4193], ["Si", 0.6667, 0.6667, 0.4193], ["Si", 0.8333, 0.0, 0.4193], ["Si", 0.6667, 0.1667, 0.4193], ["Si", 0.8333, 0.5, 0.4193], ["Si", 0.0, 0.8333, 0.4193], ["Si", 0.0, 0.3333, 0.4193], ["C", 1.0, 0.5, 0.4062], ["C", 0.1667, 0.8333, 0.4062], ["C", 0.0, 0.0, 0.4062], ["C", 0.1667, 0.3333, 0.4062], ["C", 0.3333, 0.6667, 0.4062], ["C", 0.3333, 0.1667, 0.4062], ["C", 0.5, 0.5, 0.4062], ["C", 0.6667, 0.8333, 0.4062], ["C", 0.5, 1.0, 0.4062], ["C", 0.6667, 0.3333, 0.4062], ["C", 0.8333, 0.6667, 0.4062], ["C", 0.8333, 0.1667, 0.4062], ["Si", 1.0, 0.5, 0.3662], ["Si", 0.1667, 0.8333, 0.3662], ["Si", 0.0, 0.0, 0.3662], ["Si", 0.1667, 0.3333, 0.3662], ["Si", 0.3333, 0.6667, 0.3662], ["Si", 0.3333, 0.1667, 0.3662], ["Si", 0.5, 0.5, 0.3662], ["Si", 0.6667, 0.8333, 0.3662], ["Si", 0.5, 1.0, 0.3662], ["Si", 0.6667, 0.3333, 0.3662], ["Si", 0.8333, 0.6667, 0.3662], ["Si", 0.8333, 0.1667, 0.3662], ["C", 0.1667, 0.6667, 0.3528], ["C", 0.3333, 0.0, 0.3528], ["C", 0.1667, 0.1667, 0.3528], ["C", 0.3333, 0.5, 0.3528], ["C", 0.5, 0.8333, 0.3528], ["C", 0.5, 0.3333, 0.3528], ["C", 0.6667, 0.6667, 0.3528], ["C", 0.8333, 0.0, 0.3528], ["C", 0.6667, 0.1667, 0.3528], ["C", 0.8333, 0.5, 0.3528], ["C", 0.0, 0.8333, 0.3528], ["C", 0.0, 0.3333, 0.3528], ["H", 0.1667, 0.6667, 0.3302], ["H", 0.3333, 0.0, 0.3302], ["H", 0.1667, 0.1667, 0.3302], ["H", 0.3333, 0.5, 0.3302], ["H", 0.5, 0.8333, 0.3302], ["H", 0.5, 0.3333, 0.3302], ["H", 0.6667, 0.6667, 0.3302], ["H", 0.8333, 0.0, 0.3302], ["H", 0.6667, 0.1667, 0.3302], ["H", 0.8333, 0.5, 0.3302], ["H", 0.0, 0.8333, 0.3302], ["H", 0.0, 0.3333, 0.3302], ["Si", 0.0051, 0.503, 0.9985], ["Si", 0.1678, 0.8364, 0.9991], ["Si", 0.9961, 0.9971, 0.9989], ["Si", 0.167, 0.3304, 0.9968], ["Si", 0.3351, 0.6707, 0.9979], ["Si", 0.3351, 0.1647, 0.9998], ["Si", 0.4996, 0.4972, 0.9977], ["Si", 0.6666, 0.8325, 0.0092], ["Si", 0.5081, 0.0029, 0.0004], ["Si", 0.6727, 0.3367, 0.0002], ["Si", 0.8394, 0.6683, 0.998], ["Si", 0.8365, 0.1737, 0.9996], ["C", 0.1696, 0.6698, 0.0126], ["C", 0.3377, 0.9996, 0.0132], ["C", 0.1661, 0.1645, 0.0125], ["C", 0.3345, 0.5012, 0.0114], ["C", 0.5, 0.8328, 0.0146], ["C", 0.5027, 0.3344, 0.0129], ["C", 0.6685, 0.6651, 0.0124], ["C", 0.8325, 0.0028, 0.0138], ["C", 0.6702, 0.1699, 0.014], ["C", 0.8376, 0.5027, 0.0132], ["C", 0.0009, 0.8343, 0.0132], ["C", 0.0041, 0.3355, 0.0128], ["Si", 0.1667, 0.6667, 0.0524], ["Si", 0.3338, 1.0, 0.0528], ["Si", 0.1667, 0.1664, 0.0523], ["Si", 0.3326, 0.4995, 0.0518], ["Si", 0.4986, 0.8329, 0.0543], ["Si", 0.5, 0.3333, 0.0527], ["Si", 0.6668, 0.6648, 0.0534], ["Si", 0.8343, 0.0018, 0.054], ["Si", 0.6674, 0.168, 0.0532], ["Si", 0.8349, 0.5008, 0.0527], ["Si", 0.0008, 0.8334, 0.0527], ["Si", 0.0012, 0.3344, 0.0524], ["C", 0.1667, 0.5, 0.0664], ["C", 0.3333, 0.8333, 0.0664], ["C", 0.1667, 1.0, 0.0664], ["C", 0.3333, 0.3333, 0.0664], ["C", 0.5, 0.6667, 0.0664], ["C", 0.5, 0.1667, 0.0664], ["C", 0.6667, 0.5, 0.0664], ["C", 0.8333, 0.8333, 0.0664], ["C", 0.6667, 1.0, 0.0664], ["C", 0.8333, 0.3333, 0.0664], ["C", 0.0, 0.6667, 0.0664], ["C", 0.0, 0.1667, 0.0664], ["Si", 0.1667, 0.5, 0.1064], ["Si", 0.3333, 0.8333, 0.1064], ["Si", 0.1667, 1.0, 0.1064], ["Si", 0.3333, 0.3333, 0.1064], ["Si", 0.5, 0.6667, 0.1064], ["Si", 0.5, 0.1667, 0.1064], ["Si", 0.6667, 0.5, 0.1064], ["Si", 0.8333, 0.8333, 0.1064], ["Si", 0.6667, 1.0, 0.1064], ["Si", 0.8333, 0.3333, 0.1064], ["Si", 0.0, 0.6667, 0.1064], ["Si", 0.0, 0.1667, 0.1064], ["C", 0.1667, 0.6667, 0.1197], ["C", 0.3333, 0.0, 0.1197], ["C", 0.1667, 0.1667, 0.1197], ["C", 0.3333, 0.5, 0.1197], ["C", 0.5, 0.8333, 0.1197], ["C", 0.5, 0.3333, 0.1197], ["C", 0.6667, 0.6667, 0.1197], ["C", 0.8333, 0.0, 0.1197], ["C", 0.6667, 0.1667, 0.1197], ["C", 0.8333, 0.5, 0.1197], ["C", 0.0, 0.8333, 0.1197], ["C", 0.0, 0.3333, 0.1197], ["Si", 0.1667, 0.6667, 0.1596], ["Si", 0.3333, 0.0, 0.1596], ["Si", 0.1667, 0.1667, 0.1596], ["Si", 0.3333, 0.5, 0.1596], ["Si", 0.5, 0.8333, 0.1596], ["Si", 0.5, 0.3333, 0.1596], ["Si", 0.6667, 0.6667, 0.1596], ["Si", 0.8333, 0.0, 0.1596], ["Si", 0.6667, 0.1667, 0.1596], ["Si", 0.8333, 0.5, 0.1596], ["Si", 0.0, 0.8333, 0.1596], ["Si", 0.0, 0.3333, 0.1596], ["C", 1.0, 0.5, 0.1728], ["C", 0.1667, 0.8333, 0.1728], ["C", 0.0, 0.0, 0.1728], ["C", 0.1667, 0.3333, 0.1728], ["C", 0.3333, 0.6667, 0.1728], ["C", 0.3333, 0.1667, 0.1728], ["C", 0.5, 0.5, 0.1728], ["C", 0.6667, 0.8333, 0.1728], ["C", 0.5, 1.0, 0.1728], ["C", 0.6667, 0.3333, 0.1728], ["C", 0.8333, 0.6667, 0.1728], ["C", 0.8333, 0.1667, 0.1728], ["Si", 1.0, 0.5, 0.2128], ["Si", 0.1667, 0.8333, 0.2128], ["Si", 0.0, 0.0, 0.2128], ["Si", 0.1667, 0.3333, 0.2128], ["Si", 0.3333, 0.6667, 0.2128], ["Si", 0.3333, 0.1667, 0.2128], ["Si", 0.5, 0.5, 0.2128], ["Si", 0.6667, 0.8333, 0.2128], ["Si", 0.5, 1.0, 0.2128], ["Si", 0.6667, 0.3333, 0.2128], ["Si", 0.8333, 0.6667, 0.2128], ["Si", 0.8333, 0.1667, 0.2128], ["C", 0.1667, 0.6667, 0.2261], ["C", 0.3333, 0.0, 0.2261], ["C", 0.1667, 0.1667, 0.2261], ["C", 0.3333, 0.5, 0.2261], ["C", 0.5, 0.8333, 0.2261], ["C", 0.5, 0.3333, 0.2261], ["C", 0.6667, 0.6667, 0.2261], ["C", 0.8333, 0.0, 0.2261], ["C", 0.6667, 0.1667, 0.2261], ["C", 0.8333, 0.5, 0.2261], ["C", 0.0, 0.8333, 0.2261], ["C", 0.0, 0.3333, 0.2261], ["H", 0.1667, 0.6667, 0.2487], ["H", 0.3333, 0.0, 0.2487], ["H", 0.1667, 0.1667, 0.2487], ["H", 0.3333, 0.5, 0.2487], ["H", 0.5, 0.8333, 0.2487], ["H", 0.5, 0.3333, 0.2487], ["H", 0.6667, 0.6667, 0.2487], ["H", 0.8333, 0.0, 0.2487], ["H", 0.6667, 0.1667, 0.2487], ["H", 0.8333, 0.5, 0.2487], ["H", 0.0, 0.8333, 0.2487], ["H", 0.0, 0.3333, 0.2487], ["O", 0.3831, 0.333, 0.913], ["O", 0.1948, 0.7991, 0.9104], ["O", 0.7339, 0.6128, 0.841], ["In", 0.082, 0.887, 0.7341], ["Sr", 0.2529, 0.8315, 0.7936], ["Sr", 0.8454, 0.8404, 0.6508], ["O", 0.2907, 0.9436, 0.7399], ["O", 0.9775, 0.9928, 0.7537], ["In", 0.8644, 0.2211, 0.8212], ["In", 0.0814, 0.4493, 0.7031], ["Sr", 0.3121, 0.0485, 0.6463], ["O", 0.7842, 0.0932, 0.7822], ["O", 0.8738, 0.4998, 0.9104], ["O", 0.2266, 0.2792, 0.7512], ["O", 0.5053, 0.5054, 0.6119], ["O", 0.0036, 0.3515, 0.8527], ["O", 0.6853, 0.2151, 0.848], ["O", 0.9789, 0.4836, 0.6141], ["O", 0.9437, 0.8562, 0.9065], ["In", 0.9667, 0.5293, 0.763], ["In", 0.6007, 0.0851, 0.8864], ["O", 0.6975, 0.7621, 0.7936], ["O", 0.8439, 0.1649, 0.6124], ["In", 0.4545, 0.9689, 0.7144], ["In", 0.6231, 0.9052, 0.8058], ["In", 0.554, 0.8905, 0.6439], ["O", 0.5047, 0.0106, 0.6152], ["O", 0.4387, 0.3209, 0.8347], ["O", 0.5561, 0.8763, 0.9009], ["O", 0.8356, 0.175, 0.9656], ["O", 0.7355, 0.436, 0.6707], ["Sr", 0.1324, 0.9107, 0.8698], ["In", 0.5527, 0.3596, 0.7331], ["In", 0.8557, 0.3419, 0.938], ["In", 0.8549, 0.5892, 0.6985], ["O", 0.1581, 0.3352, 0.6137], ["O", 0.5174, 0.0419, 0.6741], ["O", 0.8224, 0.168, 0.9069], ["In", 0.0047, 0.1762, 0.6414], ["Sr", 0.2179, 0.5184, 0.8245], ["In", 0.9529, 0.1634, 0.8748], ["Sr", 0.7857, 0.1118, 0.7066], ["O", 0.9635, 0.9872, 0.966], ["O", 0.1706, 0.8458, 0.6154], ["O", 0.0785, 0.229, 0.8046], ["O", 0.1374, 0.1519, 0.878], ["O", 0.3864, 0.4789, 0.7956], ["Sr", 0.7386, 0.2411, 0.646], ["Sr", 0.6402, 0.7501, 0.866], ["O", 0.0078, 0.7442, 0.7695], ["O", 0.0093, 0.5068, 0.9644], ["In", 0.3253, 0.5105, 0.7548], ["O", 0.1602, 0.1636, 0.6715], ["O", 0.1673, 0.8482, 0.9649], ["O", 0.816, 0.0105, 0.8418], ["O", 0.8353, 0.6683, 0.9645], ["Sr", 0.3223, 0.7504, 0.873], ["Sr", 0.7422, 0.9502, 0.9395], ["O", 0.9207, 0.8065, 0.7032], ["In", 0.6607, 0.5033, 0.6371], ["O", 0.5363, 0.3306, 0.7796], ["O", 0.846, 0.3797, 0.795], ["O", 0.6836, 0.3374, 0.9656], ["Sr", 0.8758, 0.5017, 0.8577], ["Sr", 0.1458, 0.1041, 0.9325], ["In", 0.4676, 0.1377, 0.831], ["O", 0.6119, 0.1802, 0.7318], ["O", 0.237, 0.0446, 0.8111], ["O", 0.662, 0.8281, 0.6144], ["Sr", 0.1413, 0.6553, 0.6442], ["Sr", 0.9579, 0.9164, 0.8059], ["Sr", 0.3323, 0.5162, 0.9325], ["O", 0.5832, 0.8679, 0.7231], ["O", 0.9718, 0.3077, 0.6718], ["O", 0.0035, 0.0097, 0.6152], ["In", 0.5133, 0.3089, 0.9406], ["O", 0.3413, 0.2003, 0.6126], ["O", 0.7777, 0.5078, 0.7388], ["O", 0.5009, 0.1265, 0.9199], ["O", 0.5298, 0.9921, 0.967], ["O", 0.2838, 0.4718, 0.7057], ["O", 0.1208, 0.6998, 0.8394], ["O", 0.5134, 0.0318, 0.7976], ["O", 0.1685, 0.3232, 0.9629], ["In", 0.501, 0.6738, 0.6989], ["O", 0.3402, 0.1585, 0.9658], ["O", 0.3582, 0.5382, 0.8742], ["O", 0.5062, 0.492, 0.9637], ["O", 0.3337, 0.6692, 0.6144], ["In", 0.5963, 0.5307, 0.8079], ["O", 0.773, 0.0106, 0.6624], ["Sr", 0.7495, 0.7682, 0.7453], ["In", 0.3598, 0.9102, 0.9391], ["In", 0.2894, 0.264, 0.7058], ["O", 0.461, 0.7635, 0.8305], ["O", 0.0676, 0.6314, 0.6986], ["In", 0.3417, 0.3392, 0.8714], ["Sr", 0.3416, 0.4889, 0.6448], ["O", 0.8322, 0.6694, 0.6145], ["O", 0.3938, 0.0052, 0.8651], ["O", 0.1911, 0.5843, 0.7708], ["O", 0.9589, 0.3345, 0.7386], ["O", 0.5225, 0.5634, 0.7359], ["O", 0.3913, 0.7271, 0.6695], ["In", 0.0048, 0.1962, 0.7632], ["In", 0.9796, 0.7089, 0.9312], ["O", 0.6541, 0.3383, 0.6122], ["In", 0.2936, 0.248, 0.7951], ["In", 0.6605, 0.2123, 0.774], ["O", 0.3525, 0.6977, 0.9643], ["O", 0.6134, 0.6227, 0.6693]]}, "structure_after_r2scan": {"lattice_angstrom": [[9.228, 5.328, 0.0], [-9.228, 5.328, 0.0], [0.0, 0.0, 47.337]], "sites_fractional": [["Si", 0.9984, 0.4988, 0.5809], ["Si", 0.1677, 0.835, 0.5809], ["Si", 0.0013, 0.0027, 0.5812], ["Si", 0.1659, 0.3356, 0.579], ["Si", 0.3335, 0.6681, 0.58], ["Si", 0.3379, 0.1757, 0.5802], ["Si", 0.5039, 0.5019, 0.5782], ["Si", 0.6648, 0.8334, 0.5801], ["Si", 0.5004, 0.0014, 0.5802], ["Si", 0.6664, 0.3324, 0.5786], ["Si", 0.8348, 0.6681, 0.5805], ["Si", 0.8339, 0.1666, 0.5797], ["C", 0.1647, 0.6658, 0.5663], ["C", 0.3325, 0.0019, 0.5666], ["C", 0.1647, 0.1667, 0.566], ["C", 0.3334, 0.5003, 0.5659], ["C", 0.498, 0.8332, 0.5657], ["C", 0.5011, 0.3348, 0.5645], ["C", 0.6683, 0.6684, 0.5654], ["C", 0.8328, 0.9982, 0.5662], ["C", 0.6662, 0.1649, 0.5657], ["C", 0.832, 0.5004, 0.5658], ["C", 0.9995, 0.8344, 0.5669], ["C", 0.9978, 0.3319, 0.5653], ["Si", 0.1668, 0.6671, 0.5265], ["Si", 0.3337, 0.0009, 0.5266], ["Si", 0.1666, 0.1668, 0.5263], ["Si", 0.3337, 0.5005, 0.5261], ["Si", 0.5001, 0.8339, 0.5262], ["Si", 0.5006, 0.3339, 0.5255], ["Si", 0.668, 0.6677, 0.526], ["Si", 0.8339, 0.0001, 0.5264], ["Si", 0.667, 0.1666, 0.5261], ["Si", 0.834, 0.5009, 0.5262], ["Si", 0.0002, 0.8341, 0.5267], ["Si", 1.0, 0.3338, 0.526], ["C", 0.1667, 0.5, 0.5125], ["C", 0.3333, 0.8333, 0.5125], ["C", 0.1667, 1.0, 0.5125], ["C", 0.3333, 0.3333, 0.5125], ["C", 0.5, 0.6667, 0.5125], ["C", 0.5, 0.1667, 0.5125], ["C", 0.6667, 0.5, 0.5125], ["C", 0.8333, 0.8333, 0.5125], ["C", 0.6667, 1.0, 0.5125], ["C", 0.8333, 0.3333, 0.5125], ["C", 0.0, 0.6667, 0.5125], ["C", 0.0, 0.1667, 0.5125], ["Si", 0.1667, 0.5, 0.4725], ["Si", 0.3333, 0.8333, 0.4725], ["Si", 0.1667, 1.0, 0.4725], ["Si", 0.3333, 0.3333, 0.4725], ["Si", 0.5, 0.6667, 0.4725], ["Si", 0.5, 0.1667, 0.4725], ["Si", 0.6667, 0.5, 0.4725], ["Si", 0.8333, 0.8333, 0.4725], ["Si", 0.6667, 1.0, 0.4725], ["Si", 0.8333, 0.3333, 0.4725], ["Si", 0.0, 0.6667, 0.4725], ["Si", 0.0, 0.1667, 0.4725], ["C", 0.1667, 0.6667, 0.4592], ["C", 0.3333, 0.0, 0.4592], ["C", 0.1667, 0.1667, 0.4592], ["C", 0.3333, 0.5, 0.4592], ["C", 0.5, 0.8333, 0.4592], ["C", 0.5, 0.3333, 0.4592], ["C", 0.6667, 0.6667, 0.4592], ["C", 0.8333, 0.0, 0.4592], ["C", 0.6667, 0.1667, 0.4592], ["C", 0.8333, 0.5, 0.4592], ["C", 0.0, 0.8333, 0.4592], ["C", 0.0, 0.3333, 0.4592], ["Si", 0.1667, 0.6667, 0.4193], ["Si", 0.3333, 0.0, 0.4193], ["Si", 0.1667, 0.1667, 0.4193], ["Si", 0.3333, 0.5, 0.4193], ["Si", 0.5, 0.8333, 0.4193], ["Si", 0.5, 0.3333, 0.4193], ["Si", 0.6667, 0.6667, 0.4193], ["Si", 0.8333, 0.0, 0.4193], ["Si", 0.6667, 0.1667, 0.4193], ["Si", 0.8333, 0.5, 0.4193], ["Si", 0.0, 0.8333, 0.4193], ["Si", 0.0, 0.3333, 0.4193], ["C", 1.0, 0.5, 0.4062], ["C", 0.1667, 0.8333, 0.4062], ["C", 0.0, 0.0, 0.4062], ["C", 0.1667, 0.3333, 0.4062], ["C", 0.3333, 0.6667, 0.4062], ["C", 0.3333, 0.1667, 0.4062], ["C", 0.5, 0.5, 0.4062], ["C", 0.6667, 0.8333, 0.4062], ["C", 0.5, 1.0, 0.4062], ["C", 0.6667, 0.3333, 0.4062], ["C", 0.8333, 0.6667, 0.4062], ["C", 0.8333, 0.1667, 0.4062], ["Si", 1.0, 0.5, 0.3662], ["Si", 0.1667, 0.8333, 0.3662], ["Si", 0.0, 0.0, 0.3662], ["Si", 0.1667, 0.3333, 0.3662], ["Si", 0.3333, 0.6667, 0.3662], ["Si", 0.3333, 0.1667, 0.3662], ["Si", 0.5, 0.5, 0.3662], ["Si", 0.6667, 0.8333, 0.3662], ["Si", 0.5, 1.0, 0.3662], ["Si", 0.6667, 0.3333, 0.3662], ["Si", 0.8333, 0.6667, 0.3662], ["Si", 0.8333, 0.1667, 0.3662], ["C", 0.1667, 0.6667, 0.3528], ["C", 0.3333, 0.0, 0.3528], ["C", 0.1667, 0.1667, 0.3528], ["C", 0.3333, 0.5, 0.3528], ["C", 0.5, 0.8333, 0.3528], ["C", 0.5, 0.3333, 0.3528], ["C", 0.6667, 0.6667, 0.3528], ["C", 0.8333, 0.0, 0.3528], ["C", 0.6667, 0.1667, 0.3528], ["C", 0.8333, 0.5, 0.3528], ["C", 0.0, 0.8333, 0.3528], ["C", 0.0, 0.3333, 0.3528], ["H", 0.1667, 0.6667, 0.3302], ["H", 0.3333, 0.0, 0.3302], ["H", 0.1667, 0.1667, 0.3302], ["H", 0.3333, 0.5, 0.3302], ["H", 0.5, 0.8333, 0.3302], ["H", 0.5, 0.3333, 0.3302], ["H", 0.6667, 0.6667, 0.3302], ["H", 0.8333, 0.0, 0.3302], ["H", 0.6667, 0.1667, 0.3302], ["H", 0.8333, 0.5, 0.3302], ["H", 0.0, 0.8333, 0.3302], ["H", 0.0, 0.3333, 0.3302], ["Si", 0.0036, 0.5023, 0.9986], ["Si", 0.1665, 0.8355, 0.9993], ["Si", 0.9942, 0.9955, 0.9994], ["Si", 0.1656, 0.33, 0.997], ["Si", 0.3346, 0.67, 0.9983], ["Si", 0.3334, 0.1635, 0.0], ["Si", 0.4984, 0.4958, 0.9978], ["Si", 0.6656, 0.8313, 0.0091], ["Si", 0.5068, 0.0016, 0.0003], ["Si", 0.6703, 0.3344, 0.0002], ["Si", 0.8369, 0.6668, 0.9982], ["Si", 0.8349, 0.1711, 0.9999], ["C", 0.1681, 0.6684, 0.0125], ["C", 0.3361, 0.9983, 0.0131], ["C", 0.1645, 0.1634, 0.0125], ["C", 0.3329, 0.4998, 0.0113], ["C", 0.499, 0.8319, 0.0145], ["C", 0.5009, 0.3326, 0.0128], ["C", 0.6665, 0.6633, 0.0124], ["C", 0.8313, 0.0014, 0.014], ["C", 0.6687, 0.1683, 0.0139], ["C", 0.8356, 0.5006, 0.013], ["C", 0.9994, 0.8324, 0.0132], ["C", 0.0024, 0.3343, 0.0127], ["Si", 0.1666, 0.6665, 0.0524], ["Si", 0.3338, 0.9999, 0.0528], ["Si", 0.1666, 0.1663, 0.0524], ["Si", 0.3326, 0.4994, 0.0519], ["Si", 0.4988, 0.8329, 0.0543], ["Si", 0.4999, 0.3331, 0.0527], ["Si", 0.6665, 0.665, 0.0535], ["Si", 0.8338, 0.0014, 0.0541], ["Si", 0.6672, 0.1677, 0.0532], ["Si", 0.8346, 0.5005, 0.0526], ["Si", 0.0006, 0.8331, 0.0527], ["Si", 0.0009, 0.3343, 0.0524], ["C", 0.1667, 0.5, 0.0664], ["C", 0.3333, 0.8333, 0.0664], ["C", 0.1667, 1.0, 0.0664], ["C", 0.3333, 0.3333, 0.0664], ["C", 0.5, 0.6667, 0.0664], ["C", 0.5, 0.1667, 0.0664], ["C", 0.6667, 0.5, 0.0664], ["C", 0.8333, 0.8333, 0.0664], ["C", 0.6667, 1.0, 0.0664], ["C", 0.8333, 0.3333, 0.0664], ["C", 0.0, 0.6667, 0.0664], ["C", 0.0, 0.1667, 0.0664], ["Si", 0.1667, 0.5, 0.1064], ["Si", 0.3333, 0.8333, 0.1064], ["Si", 0.1667, 1.0, 0.1064], ["Si", 0.3333, 0.3333, 0.1064], ["Si", 0.5, 0.6667, 0.1064], ["Si", 0.5, 0.1667, 0.1064], ["Si", 0.6667, 0.5, 0.1064], ["Si", 0.8333, 0.8333, 0.1064], ["Si", 0.6667, 1.0, 0.1064], ["Si", 0.8333, 0.3333, 0.1064], ["Si", 0.0, 0.6667, 0.1064], ["Si", 0.0, 0.1667, 0.1064], ["C", 0.1667, 0.6667, 0.1197], ["C", 0.3333, 0.0, 0.1197], ["C", 0.1667, 0.1667, 0.1197], ["C", 0.3333, 0.5, 0.1197], ["C", 0.5, 0.8333, 0.1197], ["C", 0.5, 0.3333, 0.1197], ["C", 0.6667, 0.6667, 0.1197], ["C", 0.8333, 0.0, 0.1197], ["C", 0.6667, 0.1667, 0.1197], ["C", 0.8333, 0.5, 0.1197], ["C", 0.0, 0.8333, 0.1197], ["C", 0.0, 0.3333, 0.1197], ["Si", 0.1667, 0.6667, 0.1596], ["Si", 0.3333, 0.0, 0.1596], ["Si", 0.1667, 0.1667, 0.1596], ["Si", 0.3333, 0.5, 0.1596], ["Si", 0.5, 0.8333, 0.1596], ["Si", 0.5, 0.3333, 0.1596], ["Si", 0.6667, 0.6667, 0.1596], ["Si", 0.8333, 0.0, 0.1596], ["Si", 0.6667, 0.1667, 0.1596], ["Si", 0.8333, 0.5, 0.1596], ["Si", 0.0, 0.8333, 0.1596], ["Si", 0.0, 0.3333, 0.1596], ["C", 1.0, 0.5, 0.1728], ["C", 0.1667, 0.8333, 0.1728], ["C", 0.0, 0.0, 0.1728], ["C", 0.1667, 0.3333, 0.1728], ["C", 0.3333, 0.6667, 0.1728], ["C", 0.3333, 0.1667, 0.1728], ["C", 0.5, 0.5, 0.1728], ["C", 0.6667, 0.8333, 0.1728], ["C", 0.5, 1.0, 0.1728], ["C", 0.6667, 0.3333, 0.1728], ["C", 0.8333, 0.6667, 0.1728], ["C", 0.8333, 0.1667, 0.1728], ["Si", 1.0, 0.5, 0.2128], ["Si", 0.1667, 0.8333, 0.2128], ["Si", 0.0, 0.0, 0.2128], ["Si", 0.1667, 0.3333, 0.2128], ["Si", 0.3333, 0.6667, 0.2128], ["Si", 0.3333, 0.1667, 0.2128], ["Si", 0.5, 0.5, 0.2128], ["Si", 0.6667, 0.8333, 0.2128], ["Si", 0.5, 1.0, 0.2128], ["Si", 0.6667, 0.3333, 0.2128], ["Si", 0.8333, 0.6667, 0.2128], ["Si", 0.8333, 0.1667, 0.2128], ["C", 0.1667, 0.6667, 0.2261], ["C", 0.3333, 0.0, 0.2261], ["C", 0.1667, 0.1667, 0.2261], ["C", 0.3333, 0.5, 0.2261], ["C", 0.5, 0.8333, 0.2261], ["C", 0.5, 0.3333, 0.2261], ["C", 0.6667, 0.6667, 0.2261], ["C", 0.8333, 0.0, 0.2261], ["C", 0.6667, 0.1667, 0.2261], ["C", 0.8333, 0.5, 0.2261], ["C", 0.0, 0.8333, 0.2261], ["C", 0.0, 0.3333, 0.2261], ["H", 0.1667, 0.6667, 0.2487], ["H", 0.3333, 0.0, 0.2487], ["H", 0.1667, 0.1667, 0.2487], ["H", 0.3333, 0.5, 0.2487], ["H", 0.5, 0.8333, 0.2487], ["H", 0.5, 0.3333, 0.2487], ["H", 0.6667, 0.6667, 0.2487], ["H", 0.8333, 0.0, 0.2487], ["H", 0.6667, 0.1667, 0.2487], ["H", 0.8333, 0.5, 0.2487], ["H", 0.0, 0.8333, 0.2487], ["H", 0.0, 0.3333, 0.2487], ["O", 0.3842, 0.3346, 0.9125], ["O", 0.1894, 0.7779, 0.9109], ["O", 0.7235, 0.5933, 0.8404], ["In", 0.0667, 0.8695, 0.7341], ["Sr", 0.2528, 0.816, 0.7914], ["Sr", 0.8126, 0.8305, 0.6505], ["O", 0.2727, 0.9222, 0.7407], ["O", 0.9494, 0.9678, 0.7494], ["In", 0.8472, 0.2062, 0.8213], ["In", 0.0498, 0.4025, 0.7013], ["Sr", 0.2494, 0.0289, 0.6467], ["O", 0.7708, 0.0716, 0.7821], ["O", 0.8663, 0.4904, 0.9116], ["O", 0.2109, 0.2506, 0.7524], ["O", 0.5131, 0.5052, 0.6122], ["O", 0.9891, 0.3388, 0.853], ["O", 0.6724, 0.2044, 0.8484], ["O", 0.9887, 0.4875, 0.6143], ["O", 0.9508, 0.853, 0.9084], ["In", 0.9547, 0.5002, 0.7605], ["In", 0.5883, 0.0691, 0.8869], ["O", 0.6845, 0.732, 0.7951], ["O", 0.8343, 0.1603, 0.6138], ["In", 0.4293, 0.9407, 0.7133], ["In", 0.6184, 0.8848, 0.8056], ["In", 0.4981, 0.8421, 0.6417], ["O", 0.5009, 0.0004, 0.6145], ["O", 0.424, 0.2996, 0.8352], ["O", 0.5385, 0.8567, 0.901], ["O", 0.8336, 0.1691, 0.9656], ["O", 0.7193, 0.4017, 0.6704], ["Sr", 0.1332, 0.9116, 0.8726], ["In", 0.5405, 0.3336, 0.7327], ["In", 0.85, 0.3347, 0.9393], ["In", 0.837, 0.5672, 0.6963], ["O", 0.1596, 0.3381, 0.6132], ["O", 0.4134, 0.9695, 0.6715], ["O", 0.8085, 0.1552, 0.9068], ["In", 0.005, 0.1835, 0.6394], ["Sr", 0.2034, 0.4939, 0.8231], ["In", 0.9368, 0.1478, 0.8746], ["Sr", 0.7741, 0.0527, 0.7124], ["O", 0.9588, 0.9837, 0.9664], ["O", 0.1644, 0.8339, 0.6148], ["O", 0.0699, 0.2285, 0.8057], ["O", 0.1252, 0.1448, 0.8791], ["O", 0.3721, 0.4537, 0.7951], ["Sr", 0.6813, 0.1795, 0.6493], ["Sr", 0.6131, 0.7283, 0.8653], ["O", 0.9861, 0.7137, 0.7681], ["O", 0.0063, 0.5061, 0.9642], ["In", 0.3084, 0.4877, 0.7546], ["O", 0.1625, 0.1835, 0.6701], ["O", 0.1651, 0.8446, 0.9648], ["O", 0.7886, 0.9951, 0.843], ["O", 0.8304, 0.6649, 0.9646], ["Sr", 0.3012, 0.7327, 0.8711], ["Sr", 0.7354, 0.9417, 0.9403], ["O", 0.9179, 0.7884, 0.7007], ["In", 0.6649, 0.4873, 0.6367], ["O", 0.5262, 0.3078, 0.7791], ["O", 0.8303, 0.3581, 0.7935], ["O", 0.6784, 0.3315, 0.9654], ["Sr", 0.8592, 0.4816, 0.8604], ["Sr", 0.1399, 0.1018, 0.9338], ["In", 0.4567, 0.1184, 0.8302], ["O", 0.5957, 0.151, 0.7296], ["O", 0.2253, 0.0218, 0.8109], ["O", 0.6544, 0.8264, 0.6139], ["Sr", 0.1403, 0.6526, 0.6466], ["Sr", 0.9351, 0.8017, 0.8127], ["Sr", 0.328, 0.5134, 0.9332], ["O", 0.5399, 0.8311, 0.7268], ["O", 0.9218, 0.2398, 0.6742], ["O", 0.0019, 0.007, 0.6163], ["In", 0.5073, 0.3011, 0.9407], ["O", 0.3439, 0.1987, 0.6134], ["O", 0.7636, 0.4849, 0.7371], ["O", 0.4831, 0.113, 0.9191], ["O", 0.5279, 0.9909, 0.9668], ["O", 0.2591, 0.4453, 0.7083], ["O", 0.0863, 0.7031, 0.8387], ["O", 0.5065, 0.0145, 0.7977], ["O", 0.1646, 0.3218, 0.9629], ["In", 0.4932, 0.658, 0.6993], ["O", 0.3351, 0.1562, 0.9659], ["O", 0.3472, 0.5261, 0.8716], ["O", 0.5016, 0.4877, 0.9636], ["O", 0.3344, 0.6669, 0.6143], ["In", 0.5765, 0.4971, 0.8086], ["O", 0.6792, 0.9404, 0.6692], ["Sr", 0.7412, 0.7198, 0.7479], ["In", 0.3548, 0.8941, 0.9396], ["In", 0.2761, 0.2508, 0.7079], ["O", 0.4389, 0.7457, 0.8275], ["O", 0.0417, 0.5879, 0.6989], ["In", 0.3293, 0.3265, 0.8716], ["Sr", 0.3427, 0.4565, 0.6459], ["O", 0.8302, 0.6666, 0.6152], ["O", 0.3863, 0.9865, 0.8644], ["O", 0.1756, 0.5621, 0.7712], ["O", 0.9434, 0.3029, 0.7393], ["O", 0.506, 0.5362, 0.7351], ["O", 0.3618, 0.67, 0.6693], ["In", 0.9894, 0.1653, 0.7654], ["In", 0.9796, 0.7003, 0.9329], ["O", 0.6593, 0.3244, 0.6124], ["In", 0.2715, 0.2216, 0.796], ["In", 0.6482, 0.1874, 0.7723], ["O", 0.3516, 0.6961, 0.9644], ["O", 0.6131, 0.5985, 0.6715]]}, "definitions": "The barrier for holes is the channel's valence edge less the insulator's, and that for electrons is the insulator's conduction edge less the channel's. By our own rule, the glass's valence edge passes over one filled level for every 20 anions, which in oxides usually puts it 0.2 to 0.7 eV under the highest, and with nitrogen can put it further. Its conduction edge passes over up to as many empty levels that are spread over fewer than ten atoms.", "notes_on_the_results": {"why_null": "Most of this design's stacks have no gap, so charge can cross their interfaces and pin the line-up. The mean barriers are left null, as are those of each stack with no gap."}, "run_times": ["r²SCAN and HSE06 on the channel's crystal (8 atoms): 8 s on 16 vCPUs (Intel Xeon).", "melt, quench and vibrations of the glass with PET-MAD, 6 runs (115 atoms): 1,625 to 1,977 s each on 4 vCPUs (AMD EPYC).", "r²SCAN relaxation of the glass in the DFT code, 6 runs (115 atoms): 126 to 589 s each on 16 vCPUs (AMD EPYC, Intel Xeon).", "levels of the glass in the DFT code, once with HSE06 and twice with dielectric-dependent PBE0, 6 runs (115 atoms): 417 to 945 s each on 16 vCPUs (AMD EPYC, Intel Xeon).", "melt and quench of the insulator on the channel with PET-MAD, 10 runs (279 atoms): 686 to 2,121 s each on 16 vCPUs (AMD EPYC, Intel Xeon).", "r²SCAN relaxation of the stack in the DFT code, 10 runs (375 atoms): 312 to 957 s each on 16 vCPUs (AMD EPYC, Intel Xeon)."]}